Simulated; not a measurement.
{"series": "Wet etching by water, with 6 further water molecules: Ga(OH)₂(H₂O) bound to an element of group V", "what_changes": "the group that leaves", "about": "These values are gathered from the members' own records, and the series may have further members that aren't given here. A pair of members is compared in the methods that have both. The methods disagree on it if two put it in opposite orders, each by more than any stated margin, and it's otherwise too close to tell if one is within that margin. Signs are counted likewise. A percentage is null where the mean size is within the margin. Agreement between methods doesn't show that they're right.", "quantities": [{"quantity": "the free-energy barrier at 25 °C, in kJ/mol, as the largest rise from the separate reactants, their complex or an intermediate", "methods_and_checks": ["Each cluster is a free molecule, whose name gives the bond that breaks after a dash, or as atoms 1 and 2 of its SMILES, and one step's rate isn't a film's etch rate. The functionals' values are def2-TZVPD single points by PySCF 2.15.1, in SMD water unless another continuum is named, on B3LYP-D4's structures, which a learned potential proposed, and with B3LYP-D4's vibrations. Any CCSD(T) is Psi4 1.11's DLPNO, with MP2's correction to the basis limit and ωB97M-V's solvation. The separate reactants are the cluster alone, and the etchant with its waters, each at 1 mol/L but for water, which is pure. Every method's barrier is along the path whose top is the lowest found by ωB97M-V, though it may start from a minimum beside that path, and every method's highest free energy is on that same path, which needn't be the lowest by the other methods. These calculations missed their check against measurements. ωB97M-V's barriers are 13 kJ/mol (17%) off on average for molecules in water, and order 49 of 53 clearly different pairs rightly, but its differences are about as far off as the measured ones are large. Against films' etch rates it's 27 kJ/mol (30%) off for Si, Ge and their compounds, and 44 (54%) too low for metals' oxides. It orders only 24 of 35 clear pairs of films rightly, and wrongly makes nitride faster than silica in dilute HF, and Ge slower than Si in H₂O₂.", "A metal starts with at most four neighbours here, fewer than it has in many solids, and so may react far more easily than its film. Its levels include its uptake of water, which is taken to be fast, so they aren't like for like with a nonmetal's. It can take up only the case's own few waters, which it shares with any second metal, so it may still have too few."], "members": [{"member": "Ga(OH)₂(H₂O)–PH₂", "note": "Hydrolysis.", "ωB97M-V": 67.7, "PBE0-D3(BJ)": 55.0, "r²SCAN-D4": 51.4, "LC-ωPBE-D3(BJ)": 51.2, "ωB97M-V in C-PCM": 69.8}, {"member": "Ga(OH)₂(H₂O)–AsH₂", "note": "Hydrolysis.", "ωB97M-V": 78.7, "PBE0-D3(BJ)": 69.6, "r²SCAN-D4": 67.7, "LC-ωPBE-D3(BJ)": 60.4, "ωB97M-V in C-PCM": 95.2}], "agreement": {"margin": 4.0, "all methods": {"on_each_member's_sign": {"agree": 2, "disagree": 0}, "on_each_pair's_order": {"agree": 1, "disagree": 0}}, "PBE0-D3(BJ) against ωB97M-V": {"on_each_member's_sign": {"agree": 2, "disagree": 0}, "on_each_pair's_order": {"agree": 1, "disagree": 0}, "mean_difference": -10.9, "mean_absolute_difference_as_percent_of_the_mean_size": 14.9, "mean_absolute_difference_in_changes_between_members_as_percent_of_their_mean_size": 32.7}, "r²SCAN-D4 against ωB97M-V": {"on_each_member's_sign": {"agree": 2, "disagree": 0}, "on_each_pair's_order": {"agree": 1, "disagree": 0}, "mean_difference": -13.7, "mean_absolute_difference_as_percent_of_the_mean_size": 18.6, "mean_absolute_difference_in_changes_between_members_as_percent_of_their_mean_size": 48.2}, "LC-ωPBE-D3(BJ) against ωB97M-V": {"on_each_member's_sign": {"agree": 2, "disagree": 0}, "on_each_pair's_order": {"agree": 1, "disagree": 0}, "mean_difference": -17.4, "mean_absolute_difference_as_percent_of_the_mean_size": 23.8, "mean_absolute_difference_in_changes_between_members_as_percent_of_their_mean_size": 16.4}, "ωB97M-V in C-PCM against ωB97M-V": {"on_each_member's_sign": {"agree": 2, "disagree": 0}, "on_each_pair's_order": {"agree": 1, "disagree": 0}, "mean_difference": 9.3, "mean_absolute_difference_as_percent_of_the_mean_size": 12.7, "mean_absolute_difference_in_changes_between_members_as_percent_of_their_mean_size": 130.9}}}, {"quantity": "the path's highest free energy above the separate reactants at 25 °C, in kJ/mol", "methods_and_checks": ["Each cluster is a free molecule, whose name gives the bond that breaks after a dash, or as atoms 1 and 2 of its SMILES, and one step's rate isn't a film's etch rate. The functionals' values are def2-TZVPD single points by PySCF 2.15.1, in SMD water unless another continuum is named, on B3LYP-D4's structures, which a learned potential proposed, and with B3LYP-D4's vibrations. Any CCSD(T) is Psi4 1.11's DLPNO, with MP2's correction to the basis limit and ωB97M-V's solvation. The separate reactants are the cluster alone, and the etchant with its waters, each at 1 mol/L but for water, which is pure. Every method's barrier is along the path whose top is the lowest found by ωB97M-V, though it may start from a minimum beside that path, and every method's highest free energy is on that same path, which needn't be the lowest by the other methods. These calculations missed their check against measurements. ωB97M-V's barriers are 13 kJ/mol (17%) off on average for molecules in water, and order 49 of 53 clearly different pairs rightly, but its differences are about as far off as the measured ones are large. Against films' etch rates it's 27 kJ/mol (30%) off for Si, Ge and their compounds, and 44 (54%) too low for metals' oxides. It orders only 24 of 35 clear pairs of films rightly, and wrongly makes nitride faster than silica in dilute HF, and Ge slower than Si in H₂O₂.", "A metal starts with at most four neighbours here, fewer than it has in many solids, and so may react far more easily than its film. Its levels include its uptake of water, which is taken to be fast, so they aren't like for like with a nonmetal's. It can take up only the case's own few waters, which it shares with any second metal, so it may still have too few."], "members": [{"member": "Ga(OH)₂(H₂O)–PH₂", "ωB97M-V": 58.5, "PBE0-D3(BJ)": 33.7, "r²SCAN-D4": 28.2, "LC-ωPBE-D3(BJ)": 41.3, "ωB97M-V in C-PCM": 47.6}, {"member": "Ga(OH)₂(H₂O)–AsH₂", "ωB97M-V": 72.3, "PBE0-D3(BJ)": 50.8, "r²SCAN-D4": 46.3, "LC-ωPBE-D3(BJ)": 53.2, "ωB97M-V in C-PCM": 74.5}], "agreement": {"margin": 4.0, "all methods": {"on_each_member's_sign": {"agree": 2, "disagree": 0}, "on_each_pair's_order": {"agree": 1, "disagree": 0}}, "PBE0-D3(BJ) against ωB97M-V": {"on_each_member's_sign": {"agree": 2, "disagree": 0}, "on_each_pair's_order": {"agree": 1, "disagree": 0}, "mean_difference": -23.1, "mean_absolute_difference_as_percent_of_the_mean_size": 35.4, "mean_absolute_difference_in_changes_between_members_as_percent_of_their_mean_size": 23.9}, "r²SCAN-D4 against ωB97M-V": {"on_each_member's_sign": {"agree": 2, "disagree": 0}, "on_each_pair's_order": {"agree": 1, "disagree": 0}, "mean_difference": -28.1, "mean_absolute_difference_as_percent_of_the_mean_size": 43.0, "mean_absolute_difference_in_changes_between_members_as_percent_of_their_mean_size": 31.2}, "LC-ωPBE-D3(BJ) against ωB97M-V": {"on_each_member's_sign": {"agree": 2, "disagree": 0}, "on_each_pair's_order": {"agree": 1, "disagree": 0}, "mean_difference": -18.1, "mean_absolute_difference_as_percent_of_the_mean_size": 27.8, "mean_absolute_difference_in_changes_between_members_as_percent_of_their_mean_size": 13.8}, "ωB97M-V in C-PCM against ωB97M-V": {"on_each_member's_sign": {"agree": 2, "disagree": 0}, "on_each_pair's_order": {"agree": 1, "disagree": 0}, "mean_difference": -4.35, "mean_absolute_difference_as_percent_of_the_mean_size": 10.0, "mean_absolute_difference_in_changes_between_members_as_percent_of_their_mean_size": 94.9}}}, {"quantity": "the free energy of the whole reaction with the neutral reagent, between separate molecules with no explicit water at 25 °C, in kJ/mol", "methods_and_checks": ["Each cluster is a free molecule, whose name gives the bond that breaks after a dash, or as atoms 1 and 2 of its SMILES, and one step's rate isn't a film's etch rate. The functionals' values are def2-TZVPD single points by PySCF 2.15.1, in SMD water unless another continuum is named, on B3LYP-D4's structures, which a learned potential proposed, and with B3LYP-D4's vibrations. Any CCSD(T) is Psi4 1.11's DLPNO, with MP2's correction to the basis limit and ωB97M-V's solvation. The separate reactants are the cluster alone, and the etchant with its waters, each at 1 mol/L but for water, which is pure.", "Against eight measured equilibria, ωB97M-V's net reactions are 28 kJ/mol (109%) too favourable for the four in which HF replaces a borate's OH, and 6 (47%) off on average for the rest."], "members": [{"member": "Ga(OH)₂(H₂O)–PH₂", "ωB97M-V": -19.5, "PBE0-D3(BJ)": -9.1, "r²SCAN-D4": -17.5, "LC-ωPBE-D3(BJ)": -17.4, "CCSD(T)": -17.9, "ωB97M-V in C-PCM": -21.0}, {"member": "Ga(OH)₂(H₂O)–AsH₂", "ωB97M-V": -3.9, "PBE0-D3(BJ)": 5.7, "r²SCAN-D4": -3.4, "LC-ωPBE-D3(BJ)": -3.9, "CCSD(T)": -2.5, "ωB97M-V in C-PCM": -4.3}], "agreement": {"margin": 4.0, "all methods": {"on_each_member's_sign": {"agree": 1, "disagree": 1}, "on_each_pair's_order": {"agree": 1, "disagree": 0}}, "PBE0-D3(BJ) against ωB97M-V": {"on_each_member's_sign": {"agree": 1, "disagree": 0, "too_close_to_tell": 1}, "on_each_pair's_order": {"agree": 1, "disagree": 0}, "mean_difference": 10.0, "mean_absolute_difference_as_percent_of_the_mean_size": 85.5, "mean_absolute_difference_in_changes_between_members_as_percent_of_their_mean_size": 5.1}, "r²SCAN-D4 against ωB97M-V": {"on_each_member's_sign": {"agree": 1, "disagree": 0, "too_close_to_tell": 1}, "on_each_pair's_order": {"agree": 1, "disagree": 0}, "mean_difference": 1.25, "mean_absolute_difference_as_percent_of_the_mean_size": 10.7, "mean_absolute_difference_in_changes_between_members_as_percent_of_their_mean_size": 9.6}, "LC-ωPBE-D3(BJ) against ωB97M-V": {"on_each_member's_sign": {"agree": 1, "disagree": 0, "too_close_to_tell": 1}, "on_each_pair's_order": {"agree": 1, "disagree": 0}, "mean_difference": 1.05, "mean_absolute_difference_as_percent_of_the_mean_size": 9.0, "mean_absolute_difference_in_changes_between_members_as_percent_of_their_mean_size": 13.5}, "CCSD(T) against ωB97M-V": {"on_each_member's_sign": {"agree": 1, "disagree": 0, "too_close_to_tell": 1}, "on_each_pair's_order": {"agree": 1, "disagree": 0}, "mean_difference": 1.5, "mean_absolute_difference_as_percent_of_the_mean_size": 12.8, "mean_absolute_difference_in_changes_between_members_as_percent_of_their_mean_size": 1.3}, "ωB97M-V in C-PCM against ωB97M-V": {"on_each_member's_sign": {"agree": 1, "disagree": 0, "too_close_to_tell": 1}, "on_each_pair's_order": {"agree": 1, "disagree": 0}, "mean_difference": -0.95, "mean_absolute_difference_as_percent_of_the_mean_size": 8.1, "mean_absolute_difference_in_changes_between_members_as_percent_of_their_mean_size": 7.1}}}]}